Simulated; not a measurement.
{"formula": "MnPdPtGa", "space_group": "I-4m2", "property": "magnetic moments under pressure", "method": {"name": "r²SCAN, from cells of slightly less and more volume with the shape and atoms relaxed, at 0 K", "program": "dft", "known_error": "In our tests of r²SCAN on three strongly magnetic metals, the net moment's fall with pressure was within 12% of the measured one in two of them, but three times too small in YFe₂, and in 29 crystals whose d ln m/d ln V was 1 or more, another meta-GGA found no magnetic order in half, and typically differed by a factor of two in the rest."}, "notes": ["The values leave out spin–orbit coupling.", "The remaining notes are on the crystal's structure and ground state.", "r²SCAN can give a metal moments that are too large, or that the real one lacks, and can choose the wrong order."], "caution": "Some of these results are doubtful; see the notes after them.", "values": {"log_moment_slope_with_log_volume": 0.36, "hydrostatic_bulk_modulus_GPa": 169}, "structure": {"cell": {"a": 4.528, "c": 5.733}, "sites": [["Mn", "2a", 0, 0, 0], ["Pd", "2c", 0, 0.5, 0.25], ["Pt", "2d", 0, 0.5, 0.75], ["Ga", "2b", 0, 0, 0.5]], "relaxed_in": "r²SCAN", "starting_structure": "a calculated one from the Alexandria database"}, "ground_state": {"method": "r²SCAN", "program": "dft", "energy_above_hull_meV_per_atom": 54, "magnetic_order": "antiferromagnetic"}, "notes_on_the_results": {"notes": ["With 2% less and more volume (steps of 0.02 in ln V), and the shape and atoms relaxed, in the same magnetic order, the pressure changes by +3.56 and −3.22 GPa, which is a bulk modulus of 169 GPa. Each 1% of volume changes a by 0.36% and c by 0.27%.", "The integral of the spin density's size, which is 1.14 μB per atom, changes by −0.72% when squeezed and by +0.70% when stretched, so d ln m/d ln V is 0.36.", "In this method a strain lowers the structure's energy, so it is mechanically unstable, and these results are for it with its symmetry kept.", "The remaining notes are on the crystal's structure and ground state.", "The crystal's relaxation began in space group F-43m with 4 atoms in the primitive cell, and didn't keep that symmetry.", "Against the structure on which the magnetic orders were first compared, the lowest one's relaxation strains the crystal by up to 7.4%."]}, "run_times": {"this_property": ["r²SCAN relaxation in a fixed cell, 7 runs (16 atoms, 432 k-points, spin-polarised, 1 step): 23 to 27 s each on 16 vCPUs (AMD EPYC), summing to 3.0 min."]}}